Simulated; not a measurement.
{"formula": "Ba2VSi2O8", "space_group": "P4bm", "property": "pair of antisites", "of": {"defect": "Si and V on each other's sites", "charge": 0}, "method": {"name": "r²SCAN+U (U = 1 eV on V) supercell, relaxed in a fixed cell", "program": "dft", "known_error": "It wasn't checked against measurement; in our tests larger cells changed it by up to 0.52 eV, and may change it by more where the two atoms aren't neighbours or leave their sites."}, "notes": ["Two nearby atoms of unlike elements, from among Ba, Si and V, were exchanged in an antiferromagnetic supercell of 78 atoms that repeats every 10.0 Å, and all atoms were relaxed in the fixed cell.", "Only the neutral defect was calculated, though in a crystal with a gap a charged one may cost less.", "The remaining notes are on the crystal's structure and ground state.", "r²SCAN+U can choose the wrong magnetic order, or give one to a crystal that really has none.", "A U can give moments to a compound with one d electron that really has none, as it does the metal SrVO₃, and VO₂, whose ions really pair."], "caution": "Some of these results are doubtful; see the notes after them.", "values": {"energy_to_exchange_two_nearby_atoms_eV": 2.07}, "structure": {"cell": {"a": 8.506, "c": 5.229}, "sites": [["Ba", "4c", 0.1717, 0.6717, 0], ["V", "2a", 0, 0, 0.461], ["Si", "4c", 0.3704, 0.8704, 0.4778], ["O", "2a", 0, 0, 0.7722], ["O", "2b", 0.5, 0, 0.3656], ["O", "4c", 0.3714, 0.8714, 0.7826], ["O", "8d", 0.0775, 0.2055, 0.3456]], "relaxed_in": "r²SCAN+U (U = 1 eV on V)", "starting_structure": "a measured one from the Crystallography Open Database"}, "ground_state": {"method": "r²SCAN+U", "program": "dft", "energy_above_hull_meV_per_atom": 0, "magnetic_order": "antiferromagnetic", "kind_of_order_is_decided_in_this_method": false}, "notes_on_the_results": {"notes": ["The cheapest pair is Si–V (3.34 Å), whose exchange takes 2.07 eV.", "The mean distance to the atoms that were nearest to each site goes from 1.63 to 1.79 Å with V on Si's site (4 O, which end at 1.70 to 1.86 Å) and from 1.63 to 1.61 Å with Si on V's site (1 O). The distances that shorten by 0.4 Å or more, to under 3.6 Å, are 1 Ba–O from 3.37 to 2.82 Å, 1 Ba–O from 4.04 to 3.38 Å, 2 Ba–O from 4.04 to 3.53 Å, 1 O–V from 3.85 to 3.41 Å, 2 O–Si from 3.85 to 3.37 Å, 1 O–O from 3.74 to 3.31 Å and 6 more, which may include new bonds. One O atom moves by 0.6 Å.", "The exchanged atoms' moments: V +0.7 μB, against −0.7 on its own site. Each is counted in a sphere whose size follows the atom's shortest bond, so part of a change can come from that. It has a net moment of 2.00 μB. The crystal's gap in r²SCAN+U is 2.42 eV, and the swap leaves 1.0 electrons in it, about 0.5 eV above the valence band, and 1.0 empty states in it, about 1.9 eV above the valence band. Further empty levels lie down to about 0.2 eV under the conduction band.", "With a U, electrons can settle in several states. Those beside the swap weren't fully searched, and no start moved an electron between atoms, so a lower state may have been missed.", "One Ba lies 6.4 Å away, about as far as the supercell reaches, yet its bond to one O, which is 4.3 Å from the defect, goes from 2.82 to 2.92 Å. So the distortion may be that of the defect and its copies together, and a lone one's may differ. A learned potential (PET-OMat) finds the crystal itself ready to distort, which may be its own error, so DFT started from the undistorted crystal. Other minima weren't looked for, and one may be lower. Also relaxed: Ba–V (3.97 Å), 2.70 eV higher; Ba–V (4.23 Å), 3.59 eV higher; Ba–Si (3.46 Å), 7.35 eV higher; Ba–Si (3.76 Å), 7.79 eV higher; Ba–Si (3.63 Å), 8.26 eV higher; Ba–Si (3.60 Å), 8.62 eV higher.", "The remaining notes are on the crystal's structure and ground state.", "The magnetic order is undecided, since the lowest states are too close to rank with confidence.", "The gap depends on the order: in r²SCAN+U and on the same k-points, another state, with a net moment of 1.0 μB per formula unit, has a gap that is 0.10 eV narrower."]}, "run_times": {"this_property": ["The learned potential PET-OMat, relaxations of a supercell with an antisite pair (78 atoms, 7 defect positions): 1.8 min on 16 vCPUs (AMD EPYC).", "r²SCAN+U relaxation in a fixed cell, 9 runs (78 atoms, 9 k-points, spin-polarised): from 78 s (5 steps) to 13 min (51 steps) on 16 vCPUs (AMD EPYC), summing to 56 min.", "r²SCAN+U single point, 7 runs (spin-polarised): from 16 s (26 atoms, 48 k-points) to 80 s (78 atoms, 16 k-points) on 16 vCPUs (AMD EPYC), summing to 6.9 min.", "r²SCAN+U single point (26 atoms, 27 k-points, spin-polarised): 47 s on 4 vCPUs (AMD EPYC).", "Together these used 17 vCPU-hours.", "Its runs, timed or not, include those on the perfect crystal."]}}